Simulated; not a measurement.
{"formula": "InGeTe3", "space_group": "R-3", "property": "point defect", "of": {"defect": "Sb on Te's site"}, "method": {"name": "r²SCAN+rVV10 supercell at one k-point, searched from several starting structures in PBEsol, corrected for its size, and set against HSE06's band edges", "program": "VASP 6.6.1, with our DFT code for the band edges and the permittivity, and pydefect 0.10.1 for the correction", "known_error": "Twenty-four acceptors' levels were 0.26 eV from measured ones on average, and mostly too deep; formation energies were 0.5 eV off for Schottky and Frenkel pairs, nearly all in halides, and a like calculation of neutral oxygen vacancies was 0.8 eV off."}, "notes": ["Charges from +1 to −1 were calculated, in a supercell of 50 atoms whose images lie 10.9 Å apart. There, at one mean-value k-point, away from Γ, VASP relaxed ten defect structures with PBEsol, and then, with r²SCAN+rVV10, the best at each charge that the defect held. A relaxation stops, often at its first step in the second functional, once it is predicted to gain under 4 meV more in the first or 8 meV in the second, and that gain is counted. One that runs out of steps may have up to 50 meV left. The size correction (after Kumagai and Oba) uses a static permittivity of 10 to 22 by axis.", "Only the nearest neighbours are listed, so longer bonds may be left out.", "The remaining notes are on the crystal's structure and ground state.", "Without spin–orbit coupling, a narrow gap in r²SCAN+rVV10 of a compound of Sb, Te, Hg or Tl can be too wide as well as too narrow.", "With spin–orbit coupling a gap in r²SCAN+rVV10 is usually too narrow, so it needn't be nearer the real one than the gap without."], "structure": {"cell": {"a": 7.144, "c": 21.591}, "sites": [["In", "6c", 0, 0, 0.1664], ["Ge", "6c", 0, 0, 0.4442], ["Te", "18f", 0.0012, 0.348, 0.4119]], "relaxed_in": "r²SCAN+rVV10", "starting_structure": "a calculated one from the Open Quantum Materials Database"}, "values": {"host_band_gap_eV": 1.15, "stable_charges": [1, -1], "transition_levels": [{"charges": "+1/-1", "above_valence_band_eV": 0.6, "below_conduction_band_eV": 0.54}], "formation_energy_with_fermi_level_at_valence_band_top_eV": {"+1": 0.28, "0": 1.21, "-1": 1.48}, "formation_energy_with_fermi_level_in_mid_gap_eV": 0.85, "growth_for_these_energies": {"favours_the_defect": "most", "chemical_potentials_from_elements_at_0_K_eV": {"Sb": -0.04, "Te": -0.19}, "in_equilibrium_with": ["elemental Ge", "solid In₂Te₃ from our own calculations", "solid Sb₂Te₃ from the Materials Project"]}, "capture_of_a_carrier": {"charge_before": 0, "captures": "electron", "zero_phonon_line_eV": 0.88, "relaxation_energy_eV": 0.18, "mean_phonon_energy_meV": 16, "huang_rhys_factor": 11.2, "classical_barrier_to_nonradiative_capture_eV": 0.7, "emission_peak_if_radiative_eV": 0.7, "emission_width_at_300_K_eV": 0.23}}, "ground_state": {"method": "r²SCAN+rVV10", "program": "our DFT code", "energy_above_hull_meV_per_atom": 0, "magnetic_order": "none"}, "notes_on_the_results": {"notes": ["Aligned by the mean electrostatic potential, HSE06's valence-band top lies 0.18 eV below r²SCAN+rVV10's, and its conduction-band bottom 0.11 eV above r²SCAN+rVV10's, whose gap is 0.85 eV with the supercell's settings. These values leave out spin–orbit coupling, which narrows the ground state's gap by 0.16 eV. Unless it is said below, a deep level stays put while those edges move, so its depth changes by that edge's shift.", "The level (+1/−1) takes more than one electron at once (negative U), and there the charge 0 lies 0.34 eV higher.", "At a charge of −1, it has 1 Ge at 2.61 Å and 2 In at 2.90 Å, where Te had 1 Ge at 2.58 Å and 2 In at 3.01 Å. At a charge of +1, it has 1 In at 2.82 Å, 3 Te at 2.97 to 3.35 Å and 1 Ge at 3.25 Å, where Te had 1 Ge at 2.58 Å and 2 In at 3.01 Å (of which 1 In is now 4.33 Å away), and lies 1.6 Å off the site, and one Te atom has moved 1.0 Å towards the defect's site.", "At a charge of 0 the defect can capture an electron from the conduction-band bottom, which frees 0.88 eV. The atoms then move, by 3.0 amu^½ Å in mass-weighted distance, and give 0.18 eV to phonons, so the emission peaks at 0.70 eV. Of that relaxation, 0.04 eV is the correction for the cell's size, mostly for the ions' polarisation beyond it. The motion and its forces are only those within the cell. By the forces that set off that motion, the phonons' mean energy is 16 meV, and so the Huang–Rhys factor is 11. That makes the band 0.13 eV wide at half its height in the cold, and 0.23 eV at 300 K. The two states' parabolas cross 0.70 eV up, which is the classical barrier to capture without light. Any error in HSE06's gap passes into these energies. This capture is at the level (0/−1), 0.26 eV above the valence-band top and 0.88 eV below the conduction-band bottom. That isn't among the levels above, since the state at a charge of 0 misses being stable by 0.34 eV where it comes nearest. In that state, with one unpaired electron and 35% of the atoms' spin on one Sb, it has 1 Ge at 2.64 Å and 2 In at 2.94 to 3.08 Å, where Te had 1 Ge at 2.58 Å and 2 In at 3.01 Å. Stiff modes rule the phonons' mean energy, so the Huang–Rhys factor is a lower bound. In our tests in GaN, this method's emission peaks were 0.15 to 0.9 eV too low."]}, "run_times": {"this_property": ["Our DFT code, r²SCAN single point, 2 runs (10 atoms): 7 s (50 k-points) and 13 s (128 k-points) on 4 vCPUs (AMD EPYC).", "Our DFT code, r²SCAN single point with band energies, 2 runs (10 atoms, 81 k-points): 7 s (bands at 60 k-points) and 8 s (bands at 88 k-points) on 16 vCPUs (AMD EPYC).", "Our DFT code, r²SCAN single point with band energies, 5 runs (10 atoms): from 10 s (81 k-points, bands at 7 k-points) to 23 s (81 k-points, bands at 19 k-points) on 4 vCPUs, summing to 69 s.", "Our DFT code, HSE06 single point with band energies (10 atoms, 4×4×4 k-mesh, bands at 3 k-points): 1.7 min on 16 vCPUs (AMD EPYC).", "Our DFT code, r²SCAN DFPT Γ-point phonons, permittivity and Born charges with their ground state (10 atoms, 81 k-points, 9×9×9 k-mesh for the density and further k-points of its own for the field's response): 2.8 min on 16 vCPUs (AMD EPYC).", "pydefect, finite-size charge corrections, 11 runs: 2 to 3 s each on 4 vCPUs (AMD EPYC), summing to 24 s.", "Its runs, timed or not, include those on the perfect crystal, and any on an element, but not those behind its hull of competing phases."]}}